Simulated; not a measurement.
{"material": "amorphous Si₇₅B₂₅ oxynitride with 14% N", "family": "silicate glasses and oxynitrides", "design": {"base": "Si", "second": "B", "second_percent": 25, "third": null, "third_percent": 0, "fourth": null, "fourth_percent": 0, "nitrogen": 14}, "nominal_atomic_percent": {"B": 9.08, "N": 8.91, "O": 54.75, "Si": 27.25}, "method": "One cell of this glass, which learned potentials quenched from the melt and DFT then relaxed. One cell's values scatter about the glass's. Springs kept the hot anions from pairing. So fast a quench leaves more disorder than a real glass has, and the composition may really crystallise or unmix. VASP then calculated the cells in r²SCAN+rVV10 at one k-point, without spin. A cell counts as relaxed if no force is over 0.15 eV/Å. A learned potential proposes how the ions follow a strain or a field, and directions in which it slides are pinned. That can leave one cell's modulus a fifth too high. The moduli are Voigt's averages, an upper bound. Neighbours are counted within 1.32 times the cation's usual distance to its three nearest anions, and their means are over the cations. The mean bond length averages each kind of bond's median. The formation energy is from the elements' crystals and molecules, whose runs had their own cutoff and k-meshes, with no correction. The electrons' responses are plain r²SCAN's. The spectrum is of independent electrons on a finer mesh, with the empty bands raised by HSE06's shift. Tauc's line is fitted where α is 30,000 to 200,000 per cm, and no gap is given where it ends well below the cells' lowest transitions. The index is at 633 nm, from ε∞ in a finite field, with that spectrum's dispersion.", "check_against_measurements": {"summary": "Against measurements on dense films and bulk glasses of oxides and oxynitrides, this method's mean error, and its root-mean-square error in a change, were: density 1% low and 5% (45 cases); Young's modulus 18% low and 21% (29 cases); index 1% high and 3% (34 cases); dielectric constant κ 3% low and 37% (76 cases); Tauc gap 13% low and 23% (31 cases, and 1 with no value). Over amorphous materials of all sorts, they were 1% high and 2% for 50 bond lengths, and 1% high and 13% for 53 coordination numbers. No formation energy or thermal conductivity was compared.", "properties": {"density": {"bar": "met", "least_change_taken_as_resolved": "12%"}, "Young's modulus": {"bar": "missed, with an error in a change of 21% (23% among films), against a bar of 11% and 64% for predicting no change", "least_change_taken_as_resolved": "26%"}, "refractive index": {"bar": "missed, with an error in a change of 4.1% among films, against a bar of 3.5% and 19% for predicting no change", "least_change_taken_as_resolved": "7%"}, "dielectric constant κ": {"bar": "missed, with an error in a change of 37% (45% among films), against a bar of 15% and 90% for predicting no change", "least_change_taken_as_resolved": "45%"}, "Tauc gap": {"bar": "missed, with an error in a change of 23%, against a bar of 9% and 39% for predicting no change", "least_change_taken_as_resolved": "26%"}, "mean bond length": {"bar": "missed, with an error in a change of 2.7% among films, against a bar of 2% and 22% for predicting no change", "least_change_taken_as_resolved": "4%"}, "mean coordination number": {"bar": "missed, with an error in a change of 13% (15% among films), against a bar of 10% and 69% for predicting no change", "least_change_taken_as_resolved": "17%"}}}, "caution": "Some of these results are doubtful; see the notes after them.", "atoms_in_the_cell": {"B": 9, "N": 9, "O": 54, "Si": 27}, "density_g_per_cm3": 2.152, "youngs_modulus_gpa": 63.137, "mean_coordination": 3.667, "mean_bond_length_angstrom": 1.589, "formation_energy_ev_per_atom": -2.564, "static_dielectric_constant": 4.057, "refractive_index": 1.518, "tauc_gap_ev": 5.905, "bulk_modulus_gpa": 47.696, "shear_modulus_gpa": 24.675, "electronic_dielectric_constant": 2.272, "hse06_gap_between_levels_at_gamma_ev": 4.265, "failures": [], "structure_from_the_learned_potential": {"cubic_cell_side_angstrom": 11.278, "positions_angstrom": {"B": [[3.059, 7.247, 3.594], [10.209, 9.518, 8.3], [7.341, 3.166, 6.261], [9.182, 10.492, 3.444], [6.941, 7.085, 1.439], [5.949, 3.031, 2.237], [5.825, 7.166, 10.516], [4.614, 1.409, 8.74], [5.685, 11.167, 10.48]], "N": [[7.343, 1.811, 5.834], [4.703, 8.393, 6.707], [9.29, 9.047, 3.69], [7.277, 7.336, 2.618], [7.243, 3.17, 2.298], [3.078, 8.577, 4.189], [9.407, 10.243, 8.971], [4.645, 2.898, 2.19], [6.969, 6.989, 0.054]], "O": [[6.899, 10.743, 10.02], [6.805, 8.511, 4.879], [1.94, 5.232, 5.745], [5.047, 10.44, 0.191], [8.325, 4.074, 5.892], [9.299, 2.527, 3.942], [2.691, 0.428, 11.251], [8.675, 7.372, 9.371], [4.663, 5.672, 7.389], [1.753, 4.108, 8.208], [0.518, 5.327, 1.265], [6.257, 3.636, 6.985], [2.417, 3.967, 3.46], [11.261, 7.874, 5.181], [2.972, 10.467, 6.148], [5.477, 1.173, 7.729], [8.662, 6.657, 4.853], [7.835, 6.139, 7.321], [4.429, 1.215, 5.332], [8.652, 9.124, 0.017], [6.121, 10.663, 6.021], [2.351, 7.004, 2.441], [4.191, 3.985, 5.424], [2.012, 6.893, 11.148], [9.744, 11.082, 2.358], [2.966, 9.693, 1.703], [2.957, 9.278, 10.428], [5.986, 7.232, 9.037], [1.984, 2.383, 1.58], [7.291, 8.728, 7.428], [0.811, 1.657, 7.935], [8.953, 0.444, 11.232], [10.756, 7.04, 2.801], [4.608, 7.29, 11.039], [3.418, 2.06, 8.532], [3.303, 7.257, 8.853], [9.464, 4.756, 2.416], [1.45, 2.507, 10.31], [4.977, 0.948, 9.972], [0.222, 0.669, 0.606], [3.057, 4.781, 1.085], [10.205, 1.252, 5.992], [0.71, 9.421, 3.169], [0.058, 3.566, 6.319], [2.628, 11.246, 3.722], [11.007, 8.746, 7.63], [8.562, 11.232, 4.405], [9.763, 2.394, 1.443], [2.071, 8.044, 6.691], [9.637, 6.615, 0.468], [0.216, 6.172, 7.278], [1.67, 1.505, 5.553], [6.295, 5.615, 5.311], [3.702, 6.226, 4.226]], "Si": [[1.56, 1.519, 0.313], [5.825, 0.958, 6.176], [10.366, 5.89, 1.752], [1.994, 5.966, 1.21], [8.483, 10.48, 10.339], [3.032, 4.802, 4.654], [5.321, 4.731, 6.257], [3.209, 8.88, 5.891], [1.887, 2.564, 8.77], [3.42, 10.341, 0.303], [9.981, 0.844, 1.125], [0.972, 4.753, 6.932], [8.607, 7.554, 10.984], [7.855, 5.624, 5.769], [3.148, 7.697, 10.394], [8.013, 7.919, 3.986], [8.851, 3.227, 2.515], [3.124, 3.434, 2.053], [0.504, 7.657, 6.669], [10.862, 8.365, 3.685], [0.332, 1.952, 6.402], [2.31, 9.76, 3.169], [4.559, 7.174, 7.886], [6.229, 9.105, 6.237], [8.866, 1.423, 5.024], [7.562, 7.386, 8.246], [2.941, 0.546, 5.207]]}}, "structure_relaxed_by_dft": {"cubic_cell_side_angstrom": 11.251, "positions_angstrom": {"B": [[3.079, 7.227, 3.584], [10.197, 9.52, 8.3], [7.344, 3.15, 6.273], [9.153, 10.461, 3.421], [6.901, 7.072, 1.436], [5.899, 3.021, 2.294], [5.808, 7.164, 10.486], [4.613, 1.408, 8.726], [5.666, 11.112, 10.448]], "N": [[7.345, 1.794, 5.841], [4.698, 8.378, 6.691], [9.267, 9.02, 3.657], [7.269, 7.28, 2.616], [7.18, 3.257, 2.389], [3.084, 8.561, 4.172], [9.389, 10.275, 8.934], [4.613, 2.752, 2.207], [6.952, 7.004, 0.044]], "O": [[6.87, 10.664, 9.981], [6.797, 8.469, 4.871], [1.925, 5.242, 5.712], [5.009, 10.386, 0.173], [8.335, 4.057, 5.919], [9.278, 2.518, 3.951], [2.646, 0.418, 11.209], [8.667, 7.353, 9.348], [4.67, 5.658, 7.364], [1.763, 4.114, 8.172], [0.528, 5.284, 1.281], [6.244, 3.611, 6.981], [2.423, 3.963, 3.444], [11.225, 7.886, 5.183], [2.972, 10.462, 6.121], [5.467, 1.148, 7.712], [8.671, 6.63, 4.837], [7.79, 6.152, 7.288], [4.433, 1.236, 5.307], [8.674, 9.108, 0.011], [6.09, 10.635, 5.965], [2.367, 6.969, 2.433], [4.167, 3.96, 5.426], [2.003, 6.842, 11.12], [9.712, 11.063, 2.339], [2.942, 9.65, 1.681], [2.913, 9.244, 10.38], [5.968, 7.229, 9.012], [1.963, 2.375, 1.578], [7.28, 8.742, 7.425], [0.83, 1.655, 7.909], [8.872, 0.459, 11.206], [10.763, 7.019, 2.803], [4.59, 7.28, 11.011], [3.431, 2.079, 8.517], [3.284, 7.212, 8.824], [9.448, 4.754, 2.456], [1.453, 2.528, 10.279], [4.976, 0.945, 9.96], [0.173, 0.716, 0.577], [3.087, 4.744, 1.081], [10.198, 1.223, 5.977], [0.709, 9.418, 3.166], [0.051, 3.562, 6.3], [2.638, 11.232, 3.693], [10.986, 8.726, 7.645], [8.527, 11.2, 4.383], [9.644, 2.405, 1.443], [2.069, 8.04, 6.679], [9.623, 6.592, 0.482], [0.211, 6.169, 7.268], [1.68, 1.525, 5.521], [6.297, 5.558, 5.272], [3.726, 6.211, 4.224]], "Si": [[1.534, 1.53, 0.302], [5.821, 0.956, 6.158], [10.355, 5.865, 1.767], [2.007, 5.922, 1.215], [8.462, 10.455, 10.303], [3.032, 4.795, 4.642], [5.315, 4.701, 6.24], [3.208, 8.871, 5.874], [1.899, 2.575, 8.74], [3.381, 10.304, 0.282], [9.91, 0.864, 1.116], [0.966, 4.756, 6.906], [8.596, 7.534, 10.966], [7.853, 5.6, 5.749], [3.126, 7.661, 10.361], [8.004, 7.884, 3.972], [8.793, 3.248, 2.556], [3.134, 3.395, 2.053], [0.5, 7.657, 6.665], [10.841, 8.352, 3.675], [0.341, 1.952, 6.378], [2.311, 9.74, 3.156], [4.543, 7.156, 7.861], [6.224, 9.086, 6.218], [8.85, 1.402, 5.021], [7.546, 7.39, 8.229], [2.95, 0.565, 5.175]]}}, "notes_on_the_results": {"known_limit": "Over the 6 cells of amorphous Si₇₅B₂₅ oxynitride with 14% N, 8 of the 54 B atoms have only two neighbours. The learned potential's fast quench often leaves such atoms, so boron's coordination here, and the properties that depend on it, needn't be a real glass's."}, "run_times": ["melt and quench on the learned potential PET-MAD-S 1.6 (with VASP's single points, to correct its pressure), 6 runs (99 to 102 atoms): 5,478 to 5,913 s each on 4 vCPUs (AMD EPYC).", "r²SCAN+rVV10 relaxation in VASP, 6 runs (99 to 102 atoms): 281 to 654 s each on 16 vCPUs (AMD EPYC).", "r²SCAN response to a field in VASP, 4 runs (99 to 102 atoms): 683 to 1,473 s each on 16 vCPUs (AMD EPYC, Intel Xeon).", "r²SCAN response to a field in VASP (again, by damped steps, as the Born charges had missed their sum rule), 2 runs (99 atoms): 1,956 to 2,335 s each on 16 vCPUs (AMD EPYC).", "r²SCAN+rVV10 force constants in VASP, 4 runs (99 to 102 atoms): 426 to 691 s each on 16 vCPUs (AMD EPYC).", "r²SCAN+rVV10 elastic constants in VASP, 6 runs (99 to 102 atoms): 661 to 1,017 s each on 16 vCPUs (AMD EPYC, Intel Xeon).", "HSE06 levels in VASP, 4 runs (99 to 102 atoms): 121 to 148 s each on 16 vCPUs (AMD EPYC, Intel Xeon).", "r²SCAN optical spectrum in VASP, 4 runs (99 to 102 atoms): 309 to 714 s each on 16 vCPUs (AMD EPYC, Intel Xeon)."]}